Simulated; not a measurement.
{"formula": "AlO(OH)", "space_group": "Pmn2_1", "property": "the elastic constants, and the bulk, shear and Young's moduli, in HSE06", "method": {"name": "small strains in HSE06, starting from the crystal as relaxed in HSE06", "program": "dft", "run_in": "HSE06", "as_run": ["The DFT code strained the relaxed crystal in HSE06. Its stresses are corrected for a coarse k-mesh by runs of r²SCAN."], "in_general": "The crystal is relaxed in HSE06, with D3 dispersion if its ground state is in HSE06+D3 or has layers, chains or molecules, and strained slightly along each independent direction, in its magnetic order. Each cell's atoms are relaxed on a coarse k-mesh, and r²SCAN's change of stress on a fine one corrects for that, except in magnetic, correlated or nearly gapless insulators. The moduli are Hill's means at 0 K. The DFT code relaxes the crystal and each strained cell's atoms, and gives the stresses. Our own scripts combine them and fit the constants."}, "notes": ["The DFT code strained the relaxed crystal in HSE06. Its stresses are corrected for a coarse k-mesh by runs of r²SCAN."], "values": {"bulk_modulus_in_HSE06_in_GPa": 168, "shear_modulus_in_HSE06_in_GPa": 143, "Young's_modulus_in_HSE06_in_GPa": 334}, "structure": {"cell": {"a": 2.829, "b": 4.23, "c": 4.715}, "sites": [["Al", "2a", 0, 0.2221, 0], ["O", "2a", 0, 0.0002, 0.3408], ["O", "2a", 0, 0.502, 0.6444], ["H", "2a", 0, 0.3098, 0.5178]], "relaxed_in": "HSE06", "starting_structure": "a measured one from the Crystallography Open Database"}, "notes_on_the_results": {"notes": ["Elastic constants in GPa (atoms relaxed under strains of about 1%, x along a and y in the plane of a and b): C₁₁ = 436, C₁₂ = 74.1, C₁₃ = 107, C₂₂ = 330, C₂₃ = 35.3, C₃₃ = 343, C₄₄ = 162, C₅₅ = 132, C₆₆ = 128.", "A polycrystal, by Hill's mean: bulk modulus 168 GPa, shear modulus 143 GPa, Young's modulus 334 GPa, Poisson's ratio 0.17.", "Held at the hybrid's lattice and not its own, and with its atoms relaxed, r²SCAN gives a bulk modulus of 172 GPa and a shear modulus of 147 GPa."]}, "run_times": {"this_calculation": ["r²SCAN relaxation in a fixed cell for the elastic constants, 7 runs (8 atoms, 320 k-points): from 11 s (5 steps) to 14 s (6 steps) on 4 vCPUs (AMD EPYC), summing to 88 s.", "HSE06 relaxation in a fixed cell for the elastic constants, 6 runs (8 atoms, 54 k-points): from 5 s to 20 s (both of those: 4 steps) on 16 vCPUs, summing to 62 s.", "r²SCAN single point for the elastic constants, 12 runs (8 atoms): from 3 s (54 k-points) to 5 s (320 k-points) on 4 vCPUs (AMD EPYC), summing to 49 s.", "Together these used 26 vCPU-minutes."]}}